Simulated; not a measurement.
{"stack_from_the_bottom_up": "PtSi(010) | 7 atomic planes of N-terminated TiN(111) | PtSi(010)", "subject": "The electrical resistance and the adhesion of a thin crystalline layer between two conductors, as at the floor of a via in a chip's wiring.", "series": ["Conductors on both sides of 7 atomic planes of N-terminated TiN(111) (what changes is the conductor, and with it the match of the lattices)", "Liners between two crystals of PtSi(010) (what changes is the liner, which is one sheet, a film of about 1 nm, or a few such films)"], "method": {"structure": "Plane-wave PAW r²SCAN in our DFT code, at 0 K, with a smooth cutoff centred on 570 eV and no spin–orbit coupling. The slab has 259 atoms and 100 Å², with vacuum beyond it and a dipole correction. Its crystals share one plane lattice, at which each bulk was relaxed along the normal. Each lead's outer planes keep that bulk's spacing, and the upper ones move as one block. The rest was relaxed with 8 k-points in the plane and 0.2 eV of Gaussian smearing, without spin.", "search": "The learned potentials PET-MAD-XS and PET-MAD proposed forms, in 855 relaxations and short anneals. Those varied each crystal's translation and twin, and the number of each lead's atoms at its face (by whole formula units), which come from or go to its bulk. The first, independent searches ended 0.00 and 0.16 J/m² over PET-MAD's lowest, and others went on from their forms, so a lower one may well exist. r²SCAN relaxed 8 forms, and the lowest that kept both leads' crystals whole is given, whose start PET-MAD had put 0.03 J/m² over its own. The faces, their terminations and orientation, and the repeat were chosen, and not searched. The interfaces were kept sharp, so mixing and reaction weren't tried.", "resistance": "Landauer transmission at zero bias between two semi-infinite perfect crystals, from plane-wave PAW DFT in our DFT code, in r²SCAN, PBEsol, LAK (the meta-GGA of Lebeda, Aschebrock and Kümmel) and PBEsol+SOC (with spin–orbit coupling), all on one structure. The junction's potential comes from a slab of 379 atoms, with about 15 Å or more of each crystal, k-points that span 38 Å or more, a Gaussian smearing of 0.1 eV and no search for lower electronic states. Each crystal's potential comes from a bulk run of its own. The plane waves fade out smoothly around 570 eV in r²SCAN, 480 eV in PBEsol, 570 eV in LAK and 480 eV in PBEsol+SOC. The conductance per area, G, is averaged over the electrons' energies at 300 K, with the atoms at rest, and is summed over 50 inequivalent k-points in r²SCAN, on a fixed mesh of 12×8. With G₁ and G₂ the perfect crystals' ballistic conductances, the specific resistance is 1/G − (1/G₁ + 1/G₂)/2, a formula that takes the arriving electrons' directions to be randomised. 1 fΩ m² is 10⁻¹⁵ Ω m².", "adhesion": "The work of adhesion parts two materials. A bare lead is left with a perfect, pure face, for which any atoms come from or go to its bulk, and a film stays on its other side. Each half keeps the stack's plane lattice, and was shaken and relaxed by r²SCAN, with no search for reconstructions. The energies are single points with 18 k-points and 0.15 eV of smearing, extrapolated to none, each with a search for lower electronic states, which tries other magnetic orders in r²SCAN only. PBEsol and RPBE use r²SCAN's structures, scaled evenly to their own mean volume of the two leads."}, "checks_and_errors": {"resistance": "This method missed its lab check. On sharp joins of 27 pairs of elemental metals, the main method differed from the resistances measured in cold, mostly sputtered multilayers by a factor of 1.8 on average, with 16 too high, and several off by over threefold. A magnet counted by a quarter of the sum of its two spins' resistances. Without the 4 pairs that mix most in those samples the mean factor was 1.6. Where two pairs' measurements differ by over 75%, it ordered them rightly 83% of the time. Through a layer of h-BN it was many orders of magnitude under the one measurement, whose transferred sheet may not have been in clean contact. We found no usable measurement for a conducting liner, a residue or a compound's join. As a second code, SIESTA with TBtrans repeated 88 of our smaller junctions in PBEsol, on the same structures and by the same formula. Of those, 53 had a liner or residue, and 81 were drawn at random. It gave no result on 2 more. It hadn't finished 2 more. Our DFT code's whole resistance differed from SIESTA's by a median 1.9%, and by at most 17%.", "adhesion": "Works of adhesion missed our lab check, on 12 similar pairs, nearly all with Cu. Clean cells at 0 K differed from the measurements, most of which were made hot, by 99% of their size on average (10 too high).", "our_tests_of_these_stacks": "In 12 stacks, longer leads with refined k-points moved the resistance by under 4%, but by 9% through graphene. In eight, denser k-points moved the work by under 1%. Relaxing 4 Å more of each lead moved the work by up to 3%, and the resistance by up to 4% in six joins and by 5, 9 and 21% through three crystalline films. In 11 such stacks drawn at random, a search of twice the effort from another seed found a form over 0.01 J/m² lower once, by 0.08 J/m². The match matters more: Mo(001) | TiN(001) | Mo(001) had about three times the resistance and twice the adhesion with Mo[100] along TiN[110], atom for atom, as with their cube axes aligned, at 8:9 cells. ", "limits": "The film has no vacancies or grain boundaries, and its atoms are at rest, so it lacks a real film's own resistivity, and its resistance needn't rise with its thickness. A real liner is often amorphous, off its formula or oxidised. A small repeat has no widely spaced misfit dislocations, and fixes the crystals' orientation and strain."}, "layers_in_r²SCAN": {"lower PtSi": {"crystal": "MnP type", "axes_of_its_indices_A": [5.6, 3.6, 6.0], "surface_cells": 3, "principal_strains_in_the_plane_percent": [1.5, -1.2], "strain_along_the_normal_percent": -0.1}, "TiN": {"crystal": "rock salt", "surface_cells": 13, "principal_strains_in_the_plane_percent": [2.5, -2.8], "height_from_its_lowest_atom_to_its_highest_A": 7.34, "mean_and_largest_distance_of_an_atom_from_its_crystal's_site_A": [0.11, 0.34], "least_angle_between_its_closest_rows_of_metal_or_Si_atoms_and_those_of_the_crystal_below_deg": 1}, "upper PtSi": {"crystal": "MnP type", "axes_of_its_indices_A": [5.6, 3.6, 6.0], "surface_cells": 3, "principal_strains_in_the_plane_percent": [1.5, -1.2], "strain_along_the_normal_percent": -0.1, "least_angle_between_its_closest_rows_of_metal_or_Si_atoms_and_those_of_the_crystal_below_deg": 1}, "atoms_added_to_the_lower_and_the_upper_lead's_perfect_face": [0, 0]}, "resistance": {"by_method": {"r²SCAN": {"specific_resistance_fOhm_m2": 7.22, "conductance_per_fOhm_m2": 0.1047, "perfect_crystal's_ballistic_conductance_per_fOhm_m2": 0.43, "percent_of_channels_reflected": 75.6, "change_in_the_resistance_on_every_other_k_point_percent": 1.1}, "PBEsol": {"specific_resistance_fOhm_m2": 6.44, "conductance_per_fOhm_m2": 0.1142, "perfect_crystal's_ballistic_conductance_per_fOhm_m2": 0.431, "percent_of_channels_reflected": 73.5, "change_in_the_resistance_on_every_other_k_point_percent": 0.2}, "LAK": {"specific_resistance_fOhm_m2": 7.72, "conductance_per_fOhm_m2": 0.09932, "perfect_crystal's_ballistic_conductance_per_fOhm_m2": 0.426, "percent_of_channels_reflected": 76.7, "change_in_the_resistance_on_every_other_k_point_percent": 0.1}, "PBEsol+SOC": {"specific_resistance_fOhm_m2": 7.13, "conductance_per_fOhm_m2": 0.1039, "perfect_crystal's_ballistic_conductance_per_fOhm_m2": 0.401, "percent_of_channels_reflected": 74.1, "change_in_the_resistance_on_every_other_k_point_percent": 0.5}}, "range_across_methods_as_percent_of_their_mean": 18.0, "what_it_adds_to_a_via_of_10_by_10_nm_in_r²SCAN_ohm": 72.2}, "adhesion": {"lower PtSi | TiN": {"work_of_adhesion_J_m2": {"r²SCAN": 2.22, "PBEsol": 2.55, "RPBE": 1.53}, "work_functions_of_the_parted_faces_in_r²SCAN_eV": {"lower half": 4.97, "upper half": 6.85}}, "TiN | upper PtSi": {"work_of_adhesion_J_m2": {"r²SCAN": 2.2, "PBEsol": 2.56, "RPBE": 1.51}, "work_functions_of_the_parted_faces_in_r²SCAN_eV": {"lower half": 6.82, "upper half": 4.97}}}, "other_low_forms": [{"r²SCAN_energy_over_the_given_form_J_m2": 0.028, "r²SCAN_specific_resistance_fOhm_m2": 6.42}], "with_copper_for_comparison": {"Cu(111) | 7 atomic planes of N-terminated TiN(111) | Cu(111)": {"specific_resistance_fOhm_m2": {"r²SCAN": 2.62, "PBEsol": 2.2, "LAK": 2.89}, "work_of_adhesion_J_m2": {"r²SCAN": 1.85, "PBEsol": 2.19, "RPBE": 0.94}}}, "bonds_and_charges_in_r²SCAN": {"lower PtSi | TiN": {"about": "The lower PtSi's first layer here also takes in atoms from beneath its outermost ones, and the spacing counts from the mean height of them all.", "their_ranges_of_heights_A": [1.3, 0.31], "pairs_of_the_two_materials": {"Si-N": {"shortest_A": 1.72, "within_2.18_A": {"per_nm2": 8.0, "mean_A": 1.76}}, "Si-Ti": {"shortest_A": 2.68, "within_3.07_A": {"per_nm2": 4.0, "mean_A": 2.77}}, "Pt-N": {"shortest_A": 2.04, "within_2.48_A": {"per_nm2": 5.0, "mean_A": 2.18}}, "Pt-Ti": {"shortest_A": 3.03, "within_3.37_A": {"per_nm2": 5.0, "mean_A": 3.21}}}, "atoms_at_the_interface": {"lower PtSi": {"Si": {"atoms": 6, "mean_bader_charge_e": 1.94}, "Pt": {"atoms": 5, "mean_bader_charge_e": -1.01}}, "TiN": {"N": {"atoms": 13, "mean_bader_charge_e": -1.69}}}}, "TiN | upper PtSi": {"about": "The upper PtSi's first layer here also takes in atoms from beneath its outermost ones, and the spacing counts from the mean height of them all.", "their_ranges_of_heights_A": [0.33, 1.26], "pairs_of_the_two_materials": {"N-Si": {"shortest_A": 1.72, "within_2.18_A": {"per_nm2": 9.0, "mean_A": 1.76}}, "N-Pt": {"shortest_A": 2.05, "within_2.48_A": {"per_nm2": 5.0, "mean_A": 2.16}}, "Ti-Si": {"shortest_A": 2.58, "within_3.07_A": {"per_nm2": 5.0, "mean_A": 2.74}}, "Ti-Pt": {"shortest_A": 3.07, "within_3.37_A": {"per_nm2": 5.0, "mean_A": 3.22}}}, "atoms_at_the_interface": {"TiN": {"N": {"atoms": 13, "mean_bader_charge_e": -1.73}}, "upper PtSi": {"Si": {"atoms": 6, "mean_bader_charge_e": 2.0}, "Pt": {"atoms": 5, "mean_bader_charge_e": -0.99}}}}, "the leads' deeper relaxed planes": {"lower PtSi": {"Pt": {"atoms": 19, "mean_bader_charge_e": -1.18}, "Si": {"atoms": 18, "mean_bader_charge_e": 1.29}}, "upper PtSi": {"Pt": {"atoms": 19, "mean_bader_charge_e": -1.16}, "Si": {"atoms": 18, "mean_bader_charge_e": 1.29}}}, "net_bader_charge_e_per_nm2": {"lower PtSi": 7.4, "TiN": -15.6, "upper PtSi": 8.1}}, "structure": {"about": "The relaxed slab. Its first 36 atoms and its next 36 are perfect crystal, which the lower and the upper lead continue.", "cell_A": [[8.0945, 0.0, 0.0], [-3.1969, 12.414, 0.0], [0.0, 0.0, 46.0]], "atoms_A": [["Pt", 6.785, 1.647, 10.106], ["Pt", 3.021, 5.785, 10.106], ["Pt", -0.743, 9.923, 10.106], ["Pt", 1.062, 0.041, 10.106], ["Pt", 5.393, 4.179, 10.106], ["Pt", 1.629, 8.317, 10.106], ["Si", 1.638, 10.757, 10.106], ["Si", 1.071, 2.481, 10.106], ["Si", 5.402, 6.619, 10.106], ["Si", 4.397, 1.814, 10.106], ["Si", 0.634, 5.952, 10.106], ["Si", 4.964, 10.09, 10.106], ["Pt", 1.956, 12.394, 8.303], ["Pt", 1.389, 4.118, 8.303], ["Pt", 5.719, 8.256, 8.303], ["Pt", 2.78, 1.587, 8.303], ["Pt", -0.983, 5.725, 8.303], ["Pt", 3.347, 9.863, 8.303], ["Si", 7.103, 3.284, 8.303], ["Si", 3.339, 7.422, 8.303], ["Si", -0.425, 11.56, 8.303], ["Si", 4.343, 12.227, 8.303], ["Si", 3.776, 3.952, 8.303], ["Si", 0.012, 8.089, 8.303], ["Pt", 6.785, 1.647, 6.5], ["Pt", 3.021, 5.785, 6.5], ["Pt", -0.743, 9.923, 6.5], ["Pt", 1.062, 0.041, 6.5], ["Pt", 5.393, 4.179, 6.5], ["Pt", 1.629, 8.317, 6.5], ["Si", 1.638, 10.757, 6.5], ["Si", 1.071, 2.481, 6.5], ["Si", 5.402, 6.619, 6.5], ["Si", 4.397, 1.814, 6.5], ["Si", 0.634, 5.952, 6.5], ["Si", 4.964, 10.09, 6.5], ["Si", 4.744, 8.479, 35.296], ["Si", 4.177, 0.203, 35.296], ["Si", 0.413, 4.341, 35.296], ["Si", 4.306, 11.95, 35.296], ["Si", 3.74, 3.674, 35.296], ["Si", -0.024, 7.812, 35.296], ["Pt", -0.016, 10.252, 35.296], ["Pt", 7.512, 1.976, 35.296], ["Pt", 3.748, 6.114, 35.296], ["Pt", 2.356, 8.645, 35.296], ["Pt", 1.789, 0.369, 35.296], ["Pt", 6.12, 4.507, 35.296], ["Si", 1.601, 10.479, 37.098], ["Si", 1.034, 2.203, 37.098], ["Si", 5.365, 6.341, 37.098], ["Si", 2.039, 7.008, 37.098], ["Si", -1.725, 11.146, 37.098], ["Si", 5.802, 2.87, 37.098], ["Pt", -1.734, 8.706, 37.098], ["Pt", 5.794, 0.43, 37.098], ["Pt", 2.03, 4.568, 37.098], ["Pt", 3.989, 10.313, 37.098], ["Pt", 3.422, 2.037, 37.098], ["Pt", -0.342, 6.175, 37.098], ["Si", 4.744, 8.479, 38.901], ["Si", 4.177, 0.203, 38.901], ["Si", 0.413, 4.341, 38.901], ["Si", 4.306, 11.95, 38.901], ["Si", 3.74, 3.674, 38.901], ["Si", -0.024, 7.812, 38.901], ["Pt", -0.016, 10.252, 38.901], ["Pt", 7.512, 1.976, 38.901], ["Pt", 3.748, 6.114, 38.901], ["Pt", 2.356, 8.645, 38.901], ["Pt", 1.789, 0.369, 38.901], ["Pt", 6.12, 4.507, 38.901], ["N", -0.391, 10.25, 19.263], ["N", 4.824, 9.346, 19.04], ["N", 1.957, 8.338, 19.268], ["N", -0.927, 7.388, 19.288], ["N", 4.321, 6.43, 19.343], ["N", 1.421, 5.452, 19.122], ["N", 6.578, 4.531, 19.045], ["N", 3.82, 3.467, 19.236], ["N", 0.985, 2.633, 19.078], ["N", 5.938, 1.694, 19.116], ["N", 3.375, 0.831, 19.129], ["N", -2.75, 12.176, 19.221], ["N", 2.373, 11.168, 19.038], ["Ti", 1.273, 9.899, 20.259], ["Ti", -1.552, 8.991, 20.117], ["Ti", 3.618, 8.04, 20.15], ["Ti", 0.72, 7.11, 20.158], ["Ti", 6.045, 6.178, 20.238], ["Ti", 3.177, 5.121, 20.178], ["Ti", 0.206, 4.218, 20.114], ["Ti", 5.513, 3.303, 20.397], ["Ti", 2.556, 2.311, 20.311], ["Ti", 7.713, 1.336, 19.98], ["Ti", 4.999, 0.311, 20.292], ["Ti", -1.041, 11.872, 20.137], ["Ti", 4.154, 10.918, 20.178], ["N", 0.683, 11.526, 21.505], ["N", -2.159, 10.56, 21.461], ["N", 3.093, 9.602, 21.478], ["N", 0.203, 8.647, 21.522], ["N", 5.426, 7.723, 21.524], ["N", 2.569, 6.735, 21.512], ["N", -0.303, 5.776, 21.462], ["N", 4.905, 4.853, 21.532], ["N", 2.048, 3.897, 21.479], ["N", 7.284, 2.927, 21.415], ["N", 4.393, 1.967, 21.552], ["N", 1.555, 1.016, 21.482], ["N", 6.77, 0.07, 21.404], ["Ti", 2.432, 11.184, 22.677], ["Ti", -0.428, 10.254, 22.712], ["Ti", 4.82, 9.301, 22.707], ["Ti", 1.989, 8.337, 22.752], ["Ti", -0.91, 7.378, 22.72], ["Ti", 4.319, 6.375, 22.767], ["Ti", 1.396, 5.474, 22.649], ["Ti", 6.638, 4.538, 22.74], ["Ti", 3.838, 3.555, 22.794], ["Ti", 0.857, 2.612, 22.633], ["Ti", 6.169, 1.642, 22.652], ["Ti", 3.34, 0.705, 22.768], ["Ti", -2.781, 12.196, 22.633], ["N", 4.999, 0.387, 23.917], ["N", -1.042, 11.849, 23.92], ["N", 4.209, 10.841, 23.87], ["N", 1.353, 9.95, 23.939], ["N", -1.559, 8.978, 23.939], ["N", 3.702, 8.024, 23.968], ["N", 0.839, 7.055, 23.921], ["N", 6.052, 6.102, 23.999], ["N", 3.168, 5.158, 23.937], ["N", 0.311, 4.202, 23.857], ["N", 5.526, 3.246, 23.984], ["N", 2.656, 2.274, 23.937], ["N", -0.168, 1.343, 23.85], ["Ti", 6.806, 0.045, 24.917], ["Ti", 0.776, 11.486, 25.251], ["Ti", -2.102, 10.553, 25.283], ["Ti", 3.066, 9.636, 25.316], ["Ti", 0.255, 8.685, 25.168], ["Ti", 5.432, 7.677, 25.204], ["Ti", 2.561, 6.71, 25.285], ["Ti", -0.284, 5.853, 25.143], ["Ti", 5.087, 4.835, 25.405], ["Ti", 2.146, 3.864, 25.117], ["Ti", 7.262, 2.833, 25.071], ["Ti", 4.483, 1.958, 25.271], ["Ti", 1.54, 1.048, 25.246], ["N", 6.172, 1.549, 26.27], ["N", 3.282, 0.717, 26.303], ["N", -2.844, 12.161, 26.054], ["N", 2.53, 11.357, 26.308], ["N", -0.426, 10.257, 26.158], ["N", 4.803, 9.251, 26.381], ["N", 1.935, 8.353, 26.16], ["N", -0.836, 7.405, 26.377], ["N", 4.277, 6.407, 26.193], ["N", 1.333, 5.322, 26.3], ["N", 6.869, 4.449, 26.295], ["N", 3.728, 3.521, 26.332], ["N", 0.874, 2.69, 26.197], ["Si", 4.445, 8.761, 28.009], ["Si", 2.98, 0.388, 27.967], ["Si", 0.349, 4.096, 27.119], ["Si", 6.274, 0.24, 27.439], ["Si", 3.73, 3.794, 28.06], ["Si", -0.339, 7.833, 28.0], ["Pt", -0.275, 10.453, 28.292], ["Pt", -0.036, 3.488, 29.303], ["Pt", 3.706, 6.428, 28.227], ["Pt", 1.983, 8.675, 28.286], ["Pt", -2.628, 12.232, 28.096], ["Pt", 5.849, 4.689, 28.376], ["Si", 1.511, 10.532, 29.787], ["Si", 1.076, 1.5, 29.604], ["Si", 5.274, 6.323, 29.974], ["Si", 1.987, 7.004, 29.917], ["Si", -1.844, 11.1, 29.993], ["Si", 5.797, 2.798, 29.845], ["Pt", -1.914, 8.609, 29.719], ["Pt", 5.785, 0.324, 29.831], ["Pt", 2.284, 4.651, 29.964], ["Pt", 3.939, 10.252, 29.949], ["Pt", 3.441, 1.984, 29.69], ["Pt", -0.379, 6.259, 30.002], ["Si", 4.708, 8.487, 31.682], ["Si", 4.18, 0.206, 31.621], ["Si", 0.458, 4.382, 31.599], ["Si", 4.225, 11.973, 31.668], ["Si", 3.769, 3.63, 31.614], ["Si", -0.043, 7.845, 31.714], ["Pt", -0.027, 10.252, 31.704], ["Pt", 7.492, 1.98, 31.668], ["Pt", 3.784, 6.129, 31.856], ["Pt", 2.31, 8.626, 31.782], ["Pt", 1.802, 0.354, 31.741], ["Pt", 6.104, 4.491, 31.813], ["Si", 1.595, 10.481, 33.492], ["Si", 1.025, 2.209, 33.447], ["Si", 5.412, 6.349, 33.549], ["Si", 2.027, 6.992, 33.526], ["Si", -1.733, 11.13, 33.523], ["Si", 5.815, 2.843, 33.513], ["Pt", -1.733, 8.696, 33.48], ["Pt", 5.783, 0.421, 33.477], ["Pt", 2.036, 4.521, 33.49], ["Pt", 3.993, 10.32, 33.499], ["Pt", 3.435, 2.038, 33.48], ["Pt", -0.302, 6.158, 33.492], ["Si", 5.218, 9.795, 17.402], ["Si", 1.655, 5.755, 17.443], ["Si", 4.356, 2.047, 18.332], ["Si", 5.963, 4.782, 17.418], ["Si", 1.054, 2.298, 17.363], ["Si", 1.886, 10.726, 17.409], ["Pt", 1.856, 8.101, 17.127], ["Pt", 4.874, 2.811, 16.242], ["Pt", -2.1, 12.122, 17.183], ["Pt", -0.411, 9.858, 17.122], ["Pt", 4.068, 6.265, 17.323], ["Pt", 7.018, 1.412, 17.035], ["Si", 0.065, 7.96, 15.643], ["Si", 3.601, 4.667, 15.716], ["Si", 4.413, 12.212, 15.437], ["Si", -0.392, 11.559, 15.514], ["Si", 3.44, 7.465, 15.407], ["Si", 7.13, 3.264, 15.472], ["Pt", 3.476, 9.953, 15.683], ["Pt", -0.949, 5.757, 15.478], ["Pt", 2.613, 1.518, 15.482], ["Pt", 5.748, 8.295, 15.477], ["Pt", 1.318, 4.097, 15.741], ["Pt", 1.955, 12.352, 15.419], ["Si", 5.001, 10.056, 13.742], ["Si", 0.632, 5.986, 13.714], ["Si", 4.361, 1.803, 13.805], ["Si", 5.491, 6.579, 13.752], ["Si", 1.087, 2.488, 13.776], ["Si", 1.652, 10.734, 13.715], ["Pt", 1.644, 8.327, 13.723], ["Pt", 5.388, 4.129, 13.717], ["Pt", 1.046, 0.019, 13.586], ["Pt", -0.692, 9.941, 13.637], ["Pt", 3.008, 5.812, 13.616], ["Pt", 6.803, 1.637, 13.57], ["Si", 0.023, 8.099, 11.918], ["Si", 3.773, 3.936, 11.934], ["Si", 4.314, 12.215, 11.867], ["Si", -0.411, 11.569, 11.884], ["Si", 3.351, 7.46, 11.863], ["Si", 7.087, 3.312, 11.885], ["Pt", 3.353, 9.884, 11.928], ["Pt", -0.989, 5.737, 11.898], ["Pt", 2.773, 1.617, 11.913], ["Pt", 5.718, 8.252, 11.919], ["Pt", 1.366, 4.118, 11.922], ["Pt", 1.921, 12.399, 11.917]]}, "run_times": ["r²SCAN relaxation of a bulk crystal, in our DFT code (8 atoms): 27 s on 16 vCPUs (AMD EPYC).", "r²SCAN relaxation of a bulk crystal, in our DFT code (2 atoms): 5 s on 8 vCPUs (AMD EPYC).", "r²SCAN relaxation of the bulk crystals on their common plane lattice, in our DFT code (8 atoms): 100 s on 16 vCPUs (AMD EPYC).", "search for the stack's forms with the learned potentials PET-MAD-XS and PET-MAD, 4 runs (259 atoms): 1,438 to 1,698 s each on 16 vCPUs (AMD EPYC, Intel Xeon).", "r²SCAN relaxation of the stack, in our DFT code, 8 runs (255 to 259 atoms): 58 to 77 s each on one H100.", "r²SCAN single point of a strained bulk crystal, in our DFT code (8 atoms): 158 s on 16 vCPUs (Intel Xeon).", "r²SCAN single point, in our DFT code, 6 runs (84 to 259 atoms): 61 to 168 s each on one H100.", "r²SCAN relaxation of one of the parted halves, in our DFT code, 2 runs (84 atoms): 265 to 468 s each on 16 vCPUs (AMD EPYC, Intel Xeon).", "r²SCAN single point, in our DFT code, in which at least one calculation stopped for want of memory, 2 runs: 467 to 524 s each on 16 vCPUs (AMD EPYC).", "PBEsol relaxation of a bulk crystal, in our DFT code (8 atoms): 21 s on 16 vCPUs (AMD EPYC).", "PBEsol single point, in our DFT code, in which at least one calculation stopped for want of memory, 2 runs: 475 to 1,134 s each on 16 vCPUs (Intel Xeon).", "PBEsol single point, in our DFT code (84 atoms): 459 s on 32 vCPUs (Intel Xeon).", "RPBE relaxation of a bulk crystal, in our DFT code (8 atoms): 25 s on 16 vCPUs (AMD EPYC).", "RPBE single point, in our DFT code, in which at least one calculation stopped for want of memory, 2 runs: 345 to 506 s each on 16 vCPUs (Intel Xeon).", "RPBE single point, in our DFT code (84 atoms): 1,227 s on 32 vCPUs (Intel Xeon).", "r²SCAN relaxation of one of the parted halves, in our DFT code (175 atoms): 348 s on 32 vCPUs (AMD EPYC).", "r²SCAN single point, in our DFT code, in which at least one calculation stopped for want of memory: 1,088 s on 32 vCPUs (Intel Xeon).", "PBEsol single point, in our DFT code, 4 runs (84 to 259 atoms): 31 to 88 s each on one H100.", "RPBE single point, in our DFT code, 4 runs (84 to 259 atoms): 30 to 84 s each on one H100.", "r²SCAN relaxation of one of the parted halves, in our DFT code (175 atoms): 28 s on one H100.", "r²SCAN transmission in our DFT code, 2 runs (379 atoms): 223 to 225 s each on one H100.", "PBEsol transmission in our DFT code (379 atoms): 171 s on one H100.", "LAK transmission in our DFT code (379 atoms): 235 s on one H100.", "transmission in our DFT code, with no result as it ran out of memory: 155 s on one H100.", "PBEsol+SOC transmission in our DFT code, in which at least one calculation stopped for want of memory: 5 s on 32 vCPUs (AMD EPYC 9755).", "PBEsol+SOC transmission in our DFT code (379 atoms): 1,853 s on one H100."]}